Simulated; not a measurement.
{"property": "adsorption energy", "adsorbate": "TaCl5", "adsorbate_name": "tantalum pentachloride", "adsorbate_formula": "Cl5Ta", "surface": "bare Al(111)", "series": ["Adsorption of compounds of Ta on bare Al(111), changing the ligands", "Adsorption of the compounds MCl5 on bare Al(111), changing the central atom M", "Adsorption of TaCl5 on the close-packed faces of bare metals, changing the metal"], "definition": "The energy of the slab with one adsorbate, less those of the relaxed clean slab and the free adsorbate, so that a negative one means binding. It has no zero-point, thermal or spin–orbit term.", "method": "Plane-wave PAW DFT, with a dipole correction and Gaussian smearing of 0.2 eV, extrapolated to none. r²SCAN+rVV10 relaxed the slabs at a cutoff of 570 eV with a shifted 2×2 mesh, and their energies are single points with a Γ-centred 3×3 mesh. rev-vdW-DF2 and vdW-DF2 each relaxed the lowest structure and its references again, with no search of its own (so a looser form may be lower in it) and with the slab scaled to its own lattice, at 510 eV (570 for vdW-DF2). The free adsorbate is in a box, at Γ with 0.01 eV of smearing. The DFT code's cutoffs are the middle of a smooth edge, and its single points have its search for lower electronic states. The slab's runs have no spin.", "slab": "The slab was cut from the bulk crystal, with 4 atomic layers. The lowest 2 are held at the bulk's places. Its cell has 64 Al, and one adsorbate on one side, which is 0.91 per nm².", "search": "The learned potential PET-MAD with D3 and another learned potential proposed poses from 208 starts and 48 further moves. DFT took a few steps in 10 trials, and went on to relax 5. The search was for the whole molecule, and didn't look for its reactions, whose products may lie much lower. Starts were put in contact, so a barrier may lie between the gas and a structure here.", "known_errors": "Against 16 measured energies of NH₃ and small organic molecules on Cu, Ag, Au and Pt, r²SCAN+rVV10 failed our check. It missed them by 0.22 eV on average (31% of their mean), always binding too strongly, and changes between like cases by 0.22 eV (42%). The other methods' errors in the energies were 11% in rev-vdW-DF2, 34% in vdW-DF2 and 55% in RPBE (4 cases). None of those adsorbates had Cl or Ta. Against the RPA on its own structures, on Cu, Ru, Mo and TiN, r²SCAN+rVV10 bound molecules more strongly by 0.42 eV on average (44%, in 38 cases), and atoms and radicals by 0.45 eV (12%, in 17). rev-vdW-DF2 did so by 21% and 13%. In 70 random cases, two searches that were at least as thorough as this one differed by over 0.05 eV in five (by up to 1.2 eV, or about 50%), and in a sixth only one of them found a minimum with the molecule whole. So a lower structure is missed in a few per cent or more. In 25 cases, 1.3 to 2 times the area moved the energy by 0.02 eV on average (1%), and 0.19 at most. On ten metallic faces two more held layers moved CO's and O's energies by 0.06 eV on average (2%), and by 0.13 at most.", "doubts": ["Some of these results are doubtful; see the notes after them."], "adsorption_energy_eV": {"r²SCAN+rVV10": -1.3, "rev-vdW-DF2": -1.45, "vdW-DF2": -1.06}, "agreement": "The 3 functionals agree on the sign. They span 0.39 eV, or 30% of r²SCAN+rVV10's value.", "log10_of_the_desorption_rate_per_s": {"about": "Only an estimate, which takes the binding energy for the barrier. Its prefactor of 1e16 per second is assumed, and could be off by two or three powers of ten. Each 0.1 eV of error in the energy is about another, and r²SCAN+rVV10 mostly binds too strongly, so the true rate is probably higher, and may lie outside the range. A reaction may come first.", "150 °C": {"r²SCAN+rVV10": 1, "range_over_the_functionals": [-1, 3]}, "300 °C": {"r²SCAN+rVV10": 5, "range_over_the_functionals": [3, 7]}}, "in_r²SCAN+rVV10": {"geometry": {"about": "A bond here is a distance within 0.4 Å of the sum of two covalent radii, or 0.3 Å with H.", "binding": "Its Ta is bonded to 4 Al of the surface; 3 of its Cl are each bonded to 1 Al of the surface.", "bonds_to_the_surface": {"adsorbate Ta (which had bonds to 5 Cl) to surface Al": {"ang": [2.74, 2.79, 3.1, 3.13], "bond_index_ICOBI": [0.41, 0.37, 0.23, 0.21]}, "adsorbate Cl (which had bonds to 1 Ta) to surface Al": {"ang": [2.32, 2.33, 2.59], "bond_index_ICOBI": [0.52, 0.5, 0.29]}}, "height_of_its_lowest_Ta_over_the_outermost_Al_ang": 2.36, "its_most_changed_bonds_free_and_adsorbed_ang": {"Ta–Cl": [[2.267, 2.499], [2.267, 2.486], [2.319, 2.462], [2.319, 2.435]]}, "largest_move_in_the_slab_but_for_H_ang": {"Al": 0.33}, "shortest_distance_to_its_periodic_images_ang": 6.42}, "parts_of_the_energy_eV": {"straining_the_slab": 0.33, "straining_the_adsorbate": 2.75, "between_its_periodic_images_without_the_slab": 0.0, "joining_the_two_in_those_shapes": -4.38}, "rVV10's_term_within_the_whole_eV": -0.55, "bader_charges_e": {"warning": "Some basins in these runs were ill defined or lay off the nuclei, so these charges are less sure than usual.", "net_on_the_adsorbate's_atoms": -1.88, "at_its_closest_bonds_before_and_after": {"adsorbate Ta (which had bonds to 5 Cl)": [2.56, 1.56], "adsorbate Cl (which had bonds to 1 Ta)": [-0.5, -0.77], "surface Al": [0.01, 0.15]}}, "dipole_of_the_free_adsorbate_debye": 0.01, "work_function_clean_and_covered_eV": [4.17, 5.41], "vibrations": {"about": "Harmonic and unscaled. The slab is fixed but for atoms bonded to the adsorbate (unless 6.5 or more times as heavy as their partner), so some modes are partly the slab's. The zero-point change is with all of it fixed. The adsorbed list has only modes with over 12% of their kinetic energy on the adsorbate, so it may lack the Al–Ta and Al–Cl stretching against the surface, in which mostly the slab's lighter atom moves. Modes against the surface are rough, and those under 100 cm⁻¹ aren't listed.", "free_per_cm": [406, 405, 405, 365, 332, 188, 187, 167, 141, 141], "adsorbed_per_cm": [336, 325, 316, 301, 283, 260, 250, 231, 222, 198, 181, 170, 136, 133, 131, 126], "change_of_zero_point_energy_on_adsorption_eV": 0.0}, "other_relaxed_structures": [{"binding": "Its Ta is bonded to 3 Al of the surface; 4 of its Cl are each bonded to 1 Al of the surface.", "closest_bonds": ["adsorbate Ta (which had bonds to 5 Cl) to surface Al, 2.67 Å", "adsorbate Ta (which had bonds to 5 Cl) to surface Al, 2.86 Å"], "energy_from_the_same_zero_eV": -1.3}, {"binding": "Its Ta is bonded to 4 Al of the surface; 4 of its Cl are each bonded to 1 Al of the surface.", "closest_bonds": ["adsorbate Ta (which had bonds to 5 Cl) to surface Al, 2.67 Å", "adsorbate Ta (which had bonds to 5 Cl) to surface Al, 2.83 Å"], "energy_from_the_same_zero_eV": -1.3}, {"binding": "It is split into Cl4Ta (bonded to the surface's Al) and Cl (bonded to the surface's Al). Within the adsorbate 1 Ta–Cl bond opened.", "energy_from_the_same_zero_eV": -1.28}], "structure": {"about": "In Å, from the slab's nearest atom, with z along the outward normal.", "cell_ang": [[11.281, 0.0, 0.0], [-5.641, 9.77, 0.0], [0.0, 0.0, 28.0]], "adsorbate": ["Ta 0.14 2.38 2.03", "Cl 0.13 2.39 4.40", "Cl 0.04 4.85 2.29", "Cl 0.12 -0.10 2.31", "Cl -2.30 2.32 2.29", "Cl 2.56 2.40 2.32"], "nearest_atoms_of_the_slab": ["Al 0.00 0.00 0.00", "Al -0.04 4.68 -0.04", "Al -1.56 2.34 -0.19", "Al 1.45 2.35 -0.38", "Al 4.22 2.34 -0.36", "Al -4.31 2.34 -0.39", "Al 2.84 4.83 -0.41", "Al -2.87 -0.13 -0.41", "Al -2.89 4.83 -0.40", "Al 2.84 -0.13 -0.42", "Al 1.37 7.20 -0.39", "Al 1.39 -2.50 -0.38", "Al -1.43 7.20 -0.38"]}}, "as_the_other_functionals_relaxed_it": {"rev-vdW-DF2": {"lattice_longer_by_percent": 1.3, "bond_from_its_Ta_to_Al_ang": 2.76}, "vdW-DF2": {"lattice_longer_by_percent": 2.6, "binding": "Its Ta is bonded to 4 Al of the surface; 4 of its Cl are each bonded to 1 Al of the surface. Within the slab 18 Al–Al bonds opened.", "bond_from_its_Ta_to_Al_ang": 2.76}}, "orbital_levels_from_the_vacuum_eV": {"about": "An empty level within 1.2 eV of the vacuum is left out.", "r²SCAN+rVV10": {"free_adsorbate": {"highest_filled": -8.12, "lowest_empty": -4.33}}}, "notes_on_the_results": {"doubts": ["In vdW-DF2 the adsorbate moved the slab otherwise than in r²SCAN+rVV10, by up to 2.1 Å."]}, "runs_below": "They are those on the slab with its adsorbate, and any that ran out of memory. The references' had like inputs, and are left out with their warnings. The first steps were stopped after six on purpose, which the DFT code can call a failure.", "run_times": ["relaxations with a learned potential, and not DFT (70 atoms): 15 s on one shared H100.", "search for poses with the learned potential PET-MAD-S 1.6.0 and D3 (70 atoms): 527 s on 16 vCPUs (Intel Xeon).", "r²SCAN+rVV10 first steps from several poses in the DFT code, 3 runs (70 atoms): 298 to 649 s each on 8 vCPUs (Intel Xeon).", "r²SCAN+rVV10 relaxation, 3 runs (70 atoms): 40 to 174 s each on 8 vCPUs (AMD EPYC).", "r²SCAN+rVV10 forces at displaced structures, for vibrations, in the DFT code, 2 runs (70 atoms): 1,763 to 2,615 s each on 8 vCPUs (AMD EPYC, Intel Xeon).", "r²SCAN+rVV10 single point, 5 runs (70 atoms): 124 to 363 s each on 8 vCPUs (AMD EPYC, Intel Xeon).", "rev-vdW-DF2 relaxation (70 atoms): 164 s on 8 vCPUs (Intel Xeon).", "rev-vdW-DF2 single point (70 atoms): 110 s on 8 vCPUs (Intel Xeon).", "vdW-DF2 relaxation (70 atoms): 281 s on 8 vCPUs (AMD EPYC).", "vdW-DF2 single point (70 atoms): 71 s on 8 vCPUs (Intel Xeon)."]}